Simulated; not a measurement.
{"formula": "HoBi2O4I", "space_group": "P4/mmm", "property": "Bader charges", "method": {"name": "r²SCAN, with Bader's analysis of the density", "program": "our DFT code", "known_error": "In our tests on ten compounds of lanthanides with 4f in the core, our DFT code's charge on the lanthanide was 0.03 to 0.08 e higher than VASP's, and no other element's differed by more."}, "notes": ["A Bader charge is not an oxidation state: in a salt it's usually smaller, and in an alloy it also counts how the atoms share the space.", "Our own script averages the atoms' charges, and gives any maximum of the density on a bond between two like atoms of a non-metal or metalloid to those atoms.", "The values leave out spin–orbit coupling.", "The remaining notes are on the crystal's structure and ground state.", "Ho is calculated as trivalent, with its 4f electrons held in the core, so their moment and levels are left out. Its PAW file is pslibrary's, regenerated with an added f projector that was set by agreement with VASP.", "The gap in r²SCAN is typically 20 to 30% too narrow, by our tests.", "With spin–orbit coupling a gap in r²SCAN is usually too narrow, so it needn't be nearer the real one than the gap without.", "The ground state's values with spin–orbit coupling are our DFT code's without it, plus the changes that VASP finds in r²SCAN, since our DFT code can't add it with our PAW files that hold 4f electrons in the core."], "caution": "The crystal's structure or ground state is in some doubt; see the notes after the results.", "structure": {"cell": {"a": 3.898, "c": 9.672}, "sites": [["Ho", "1a", 0, 0, 0], ["Bi", "2h", 0.5, 0.5, 0.2537], ["O", "4i", 0, 0.5, 0.1404], ["I", "1b", 0, 0, 0.5]], "relaxed_in": "r²SCAN", "starting_structure": "a measured one from the Crystallography Open Database"}, "values": {"mean_charges_e": {"Ho": 2.26, "Bi": 1.83, "O": -1.32, "I": -0.65}, "mean_basin_volumes_Å3": {"Ho": 12.8, "Bi": 20.4, "O": 13.4, "I": 40.0}}, "ground_state": {"method": "r²SCAN", "program": "our DFT code", "energy_above_hull_meV_per_atom": 0, "magnetic_order_without_4f_moments": "none"}, "notes_on_the_results": {"notes": ["The remaining notes are on the crystal's structure and ground state.", "The ground state's band edges weren't searched for again with spin–orbit coupling, so its gap with that may be too wide."]}, "run_times": {"this_property": ["Our DFT code, r²SCAN single point with Bader charges (8 atoms, 256 k-points): 12 s on 4 vCPUs (AMD EPYC)."]}}